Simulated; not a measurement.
{"formula": "Ba3Ga4O9", "space_group": "P-1", "property": "electric field gradients and quadrupole couplings", "method": {"name": "r²SCAN", "program": "dft", "known_error": "In our tests on 74 crystals, 83 quadrupole couplings of various elements lay typically 10% from the measured ones, and within 25% four times in five, though small ones can be far off."}, "notes": ["The gradients are for atoms at rest. Vzz is the tensor's principal value of largest size. A coupling is the size of eQVzz/h, for the isotope's tabulated quadrupole moment Q (Stone, IAEA, INDC(NDS)-0833, 2021). A site's number counts its element's sites in the structure's order.", "The remaining notes are on the crystal's structure and ground state.", "The gap in r²SCAN is typically 20 to 30% too narrow, by our tests."], "caution": "Some of these results are doubtful; see the notes after them.", "values": {"sites": {"Ba1": {"Vzz_1e21_V_per_m2": 8.64, "asymmetry": 0.51, "isotope": "137Ba", "quadrupole_coupling_size_MHz": 49.3, "highest_NQR_line_MHz": 25.7}, "Ba2": {"Vzz_1e21_V_per_m2": 1.9, "asymmetry": 0.89, "isotope": "137Ba", "quadrupole_coupling_size_MHz": 10.8, "highest_NQR_line_MHz": 6.09}, "Ba3": {"Vzz_1e21_V_per_m2": -11.2, "asymmetry": 0.91, "isotope": "137Ba", "quadrupole_coupling_size_MHz": 64.1, "highest_NQR_line_MHz": 36.2}, "Ga1": {"Vzz_1e21_V_per_m2": -4.97, "asymmetry": 0.34, "Vzz_axis": "at 17° to its shortest bond (to O)", "isotope": "69Ga", "quadrupole_coupling_size_MHz": 20.5, "highest_NQR_line_MHz": 10.5}, "Ga2": {"Vzz_1e21_V_per_m2": -1.8, "asymmetry": 0.95, "Vzz_axis": "at 40° to its shortest bond (to O)", "isotope": "69Ga", "quadrupole_coupling_size_MHz": 7.45, "highest_NQR_line_MHz": 4.24}, "Ga3": {"Vzz_1e21_V_per_m2": 3.14, "asymmetry": 0.27, "Vzz_axis": "at 69° to its shortest bond (to O)", "isotope": "69Ga", "quadrupole_coupling_size_MHz": 13.0, "highest_NQR_line_MHz": 6.57}, "Ga4": {"Vzz_1e21_V_per_m2": -5.47, "asymmetry": 0.29, "Vzz_axis": "towards a neighbouring O", "isotope": "69Ga", "quadrupole_coupling_size_MHz": 22.6, "highest_NQR_line_MHz": 11.5}, "O1": {"Vzz_1e21_V_per_m2": 6.22, "asymmetry": 0.24, "isotope": "17O", "quadrupole_coupling_size_MHz": 3.85, "highest_NQR_line_MHz": 1.14}, "O2": {"Vzz_1e21_V_per_m2": 7.03, "asymmetry": 0.44, "isotope": "17O", "quadrupole_coupling_size_MHz": 4.35, "highest_NQR_line_MHz": 1.26}, "O3": {"Vzz_1e21_V_per_m2": 6.37, "asymmetry": 0.73, "isotope": "17O", "quadrupole_coupling_size_MHz": 3.94, "highest_NQR_line_MHz": 1.09}, "O4": {"Vzz_1e21_V_per_m2": -6.16, "asymmetry": 0.8, "isotope": "17O", "quadrupole_coupling_size_MHz": 3.81, "highest_NQR_line_MHz": 1.04}, "O5": {"Vzz_1e21_V_per_m2": 6.04, "asymmetry": 0.74, "isotope": "17O", "quadrupole_coupling_size_MHz": 3.74, "highest_NQR_line_MHz": 1.03}, "O6": {"Vzz_1e21_V_per_m2": 7.14, "asymmetry": 0.07, "isotope": "17O", "quadrupole_coupling_size_MHz": 4.42, "highest_NQR_line_MHz": 1.32}, "O7": {"Vzz_1e21_V_per_m2": 6.91, "asymmetry": 0.77, "isotope": "17O", "quadrupole_coupling_size_MHz": 4.28, "highest_NQR_line_MHz": 1.18}, "O8": {"Vzz_1e21_V_per_m2": 7.04, "asymmetry": 0.53, "isotope": "17O", "quadrupole_coupling_size_MHz": 4.36, "highest_NQR_line_MHz": 1.25}, "O9": {"Vzz_1e21_V_per_m2": -6.41, "asymmetry": 0.76, "isotope": "17O", "quadrupole_coupling_size_MHz": 3.97, "highest_NQR_line_MHz": 1.09}}}, "structure": {"cell": {"a": 7.036, "b": 8.292, "c": 9.959, "alpha": 85.29, "beta": 73.96, "gamma": 73.74}, "sites": [["Ba", "2i", 0.053, 0.0558, 0.1884], ["Ba", "2i", 0.1789, 0.5629, 0.1584], ["Ba", "2i", 0.2962, 0.2181, 0.4654], ["Ga", "2i", 0.2592, 0.7321, 0.433], ["Ga", "2i", 0.3325, 0.5581, 0.7288], ["Ga", "2i", 0.407, 0.1803, 0.8032], ["Ga", "2i", 0.4356, 0.8171, 0.9127], ["O", "2i", 0.0348, 0.7996, 0.3651], ["O", "2i", 0.1925, 0.7173, 0.6246], ["O", "2i", 0.2211, 0.3786, 0.7754], ["O", "2i", 0.2638, 0.0286, 0.8887], ["O", "2i", 0.2846, 0.6718, 0.8927], ["O", "2i", 0.3048, 0.235, 0.1973], ["O", "2i", 0.3912, 0.5146, 0.361], ["O", "2i", 0.4122, 0.7927, 0.1027], ["O", "2i", 0.428, 0.8799, 0.3788]], "relaxed_in": "r²SCAN", "starting_structure": "a calculated one from the Materials Project"}, "ground_state": {"method": "r²SCAN", "program": "dft", "energy_above_hull_meV_per_atom": 0, "magnetic_order": "none"}, "notes_on_the_results": {"notes": ["By Löwdin's projections, Ga1's p orbital along the axis of Vzz holds 0.46 electrons, and the two across it 0.43 each on average; Ga3's p orbital along the axis of Vzz holds 0.42 electrons, and the two across it 0.43 each on average; Ga4's p orbital along the axis of Vzz holds 0.47 electrons, and the two across it 0.43 each on average. These counts move charge from anions to cations, so they compare only between sites with like neighbours, and to about 0.03 electron. In our tests an imbalance of under 0.2 electron followed the gradient poorly.", "Where the asymmetry is near 1, Vzz's sign and axis say little."]}, "run_times": {"this_property": ["r²SCAN single point with electric field gradients (32 atoms, 90 k-points): 22 s on 16 vCPUs (AMD EPYC).", "r²SCAN single point (32 atoms, 90 k-points): 34 s on 16 vCPUs (AMD EPYC).", "Together these used 15 vCPU-minutes."]}}